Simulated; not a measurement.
{"formula": "NbFe2Ni", "space_group": "P4/mmm", "property": "plasma frequency and Fermi velocity", "method": {"name": "r²SCAN", "program": "The DFT code and BoltzTraP2 26.3.1", "known_error": "In our tests on 28 metals, its plasma frequencies missed the measured ones by 13% in the median and were mostly too high, most of all in the magnets Fe and FeSn, at 1.7 and 2.6 times the measured."}, "notes": ["BoltzTraP2 interpolated the bands from 360 irreducible k-points. The sums over the Fermi surface are at 300 K, without spin–orbit coupling. The plasma frequency is Drude's, unscreened. All electrons are taken to have one mean free path λ, which isn't calculated. Correlations that make electrons heavier are left out.", "These are the figures of the magnetic order that is given, and can change much with that order.", "The remaining notes are on the crystal's structure and ground state.", "r²SCAN puts the magnetic metals Cr, Fe and Co too low in energy beside many of their compounds, so one that has been made can seem unstable, most of all where that element is among its competing phases.", "r²SCAN can give a metal moments that are too large, or that the real one lacks, and can choose the wrong order."], "values": {"plasma_frequency_eV": 4.33, "rms_fermi_velocity_1e5_m_per_s": 4.37, "resistivity_times_mean_free_path_1e-16_ohm_m2": 12.5, "lowest_plasma_frequency_eV": 4.25, "highest_plasma_frequency_eV": 4.48, "resistivity_times_mean_free_path_along_best_axis_1e-16_ohm_m2": 10.9, "resistivity_times_mean_free_path_along_worst_axis_1e-16_ohm_m2": 13.5, "spin_polarisation_of_current_percent": -48}, "structure": {"cell": {"a": 3.667, "c": 3.733}, "sites": [["Nb", "1a", 0, 0, 0], ["Fe", "2e", 0, 0.5, 0.5], ["Ni", "1c", 0.5, 0.5, 0]], "relaxed_in": "r²SCAN", "starting_structure": "a calculated one from the Alexandria database"}, "ground_state": {"method": "r²SCAN", "program": "dft", "energy_above_hull_meV_per_atom": 133, "magnetic_order": "ferrimagnetic"}, "notes_on_the_results": {"notes": ["The plasma frequency is 4.25 eV in the ab plane and 4.48 along c, with a root mean square of 4.33.", "The resistivity times λ is 13.5 × 10⁻¹⁶ Ω m² in the ab plane and 10.9 along c, with a harmonic mean of 12.5.", "The mean plasma frequency is 2.20 eV for the majority spin and 3.73 eV for the minority spin, which add in squares. In these sums the two spins have 0.02 and 0.45 states per eV and atom, with root-mean-square velocities of 9.92 and 3.86 × 10⁵ m/s. With one relaxation time, the current's spin polarisation is 48%, in favour of the minority spin."]}, "run_times": {"this_property": ["r²SCAN single point with band energies (4 atoms, 4,056 k-points, bands at 144 k-points, spin-polarised): 68 s on 4 vCPUs (Intel Xeon).", "r²SCAN single point with band energies, 2 runs (4 atoms, 4,056 k-points, spin-polarised): 7 s (bands at 360 k-points) and 11 s (bands at 320 k-points) on 16 vCPUs.", "BoltzTraP2, band interpolation and Boltzmann transport, 2 runs (4 atoms, 10 bands): 14 s (144 irreducible k-points) and 17 s (360 irreducible k-points) on 4 vCPUs (AMD EPYC).", "Together these used 11 vCPU-minutes."]}}